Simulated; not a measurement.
{"formula": "Tl2YPuO6", "space_group": "Fm-3m", "property": "magnetic ground state among collinear orders", "method": {"name": "r²SCAN", "program": "dft", "known_error": "On compounds of Ce, Yb and the actinides in our tests, it told rightly whether a magnet has a net moment or is an antiferromagnet in 29 of 41, and gave moments to 30 of 43 that have no magnetic order."}, "notes": ["The moments are spins alone, and a site's is that within a sphere whose radius is about 0.4 of its atom's shortest bond.", "The values with spin–orbit coupling rest on a further run, with no atom moved and the spins started along c. All the others leave it out. A small change in an actinide's spin doesn't show that the coupling matters little.", "A partly filled 5f shell has several states in r²SCAN, and a calculation can end in one that is up to 0.1 eV per atom above the lowest, with another gap and another ranking of the magnetic orders.", "The moments on plutonium are the spins alone, without the orbital moment, which opposes the spin and is usually as large or larger. The real moments on plutonium, and their order, may be quite different, or they may vanish.", "r²SCAN puts the filled 5f levels of plutonium too high and the empty ones too low, so the real gap may be much wider than r²SCAN's, as it was by 1.5 to 2 eV in our tests of three dioxides.", "The ground state's two gaps alone don't show whether spin–orbit coupling has inverted the bands.", "With spin–orbit coupling a gap in r²SCAN is usually too narrow, unless the bands are inverted, so it needn't be nearer the real one than the gap without."], "caution": "Some of these results are doubtful; see the notes after them.", "values": {"magnetic_order": "antiferromagnetic", "kind_of_order_is_decided_in_this_method": true, "net_moment_μB_per_formula_unit": 0.0, "site_moments_μB": {"Pu": [1.18, -1.18], "O": [0.06, -0.06]}, "with_spin_orbit": {"sizes_of_spin_moments_μB": {"Pu": 1.08}}, "without_it_on_the_same_k_points": {"sizes_of_spin_moments_μB": {"Pu": 1.18}}, "list_of_orders": [{"order": "the ground state's order (spins opposed in half of the Pu–Pu pairs at 6.06 Å)", "energy_meV_per_magnetic_atom": -2.5}, {"order": "spins opposed in 2/3 of the Pu–Pu pairs at 6.06 Å", "energy_meV_per_magnetic_atom": 0.0}, {"order": "parallel spins", "energy_meV_per_magnetic_atom": 0}, {"order": "no moments", "energy_meV_per_magnetic_atom": 664}]}, "structure": {"cell": {"a": 8.572}, "sites": [["Tl", "8c", 0.25, 0.25, 0.25], ["Y", "4a", 0, 0, 0], ["Pu", "4b", 0.5, 0.5, 0.5], ["O", "24e", 0.2654, 0, 0]], "relaxed_in": "r²SCAN", "starting_structure": "a calculated one from the Alexandria database"}, "ground_state": {"method": "r²SCAN", "program": "dft", "energy_above_hull_meV_per_atom": 121}, "notes_on_the_results": {"notes": ["By their coarse meshes of k-points, the list's energies can be several meV off.", "Spins are opposed in half of the Pu–Pu pairs at 6.06 Å and in all at 8.57 Å. The spins form alternating (111) layers, 4.9 Å apart. With its spins parallel, the net moment is 1.00 μB per formula unit, which counts the spin outside the spheres too.", "This is the lowest state found from four collinear starts. The list's distances and energies, per Pu, are from rougher runs with fewer k-points, on the structure relaxed from parallel spins. With the full k-points, and relaxed only where that promised a gain, this state lies 2.5 meV per Pu below parallel spins. Relaxing this order promised next to no gain, so its structure is the one to which the parallel start relaxed. In the list, the state at +664 is a metal."]}}